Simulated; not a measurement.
{"formula": "SiC", "space_group": "P6_3mc", "property": "band gap's change with temperature", "method": {"name": "the non-adiabatic theory of Allen, Heine and Cardona, with r²SCAN's electrons and harmonic phonons from displaced atoms in a supercell, and a learned potential's thermal expansion", "program": "VASP 6.6.1, with our DFT code for the Born charges, the electronic permittivity and the expansion's effect on the gap; UPET 0.3.1 for the learned potentials; phonopy 4.13.0 to test the phonons; and our own scripts for the force constants, the longest polar waves, Fröhlich's estimate and the expansion", "known_error": "In our tests on tetrahedral group IV, III–V and II–VI semiconductors, 12 slopes near 300 K were typically 12% off measurement, mostly too gentle, and 15 zero-point shifts 40% off (most against the values in Miglio et al., arXiv:2011.12765), mostly too large in size, but other crystals may err far more: in LiH the method missed nearly all of the gap's measured fall from 0 to 300 K."}, "notes": ["Each shift, and each change of the cell, is from the static crystal, whose atoms are at rest. A band edge's shift is positive upward in energy. The edges' wave vectors are the ground state's, and a real or warm crystal may order its valleys otherwise. Excitons, spin–orbit coupling and the phonons' anharmonicity are left out.", "The thermal expansion is by the quasi-harmonic approximation to first order, in the learned potential PET-OMAD, on a structure that the potential relaxed and DFT didn't. Its strains are put on the cell that is given, and DFT gives their effect on the gap.", "Such potentials' expansions are typically 10 to 20% off measurement, and sometimes far more, and they often err on which axis expands more.", "The phonons were calculated in one supercell, of 72 atoms and with one wave vector for its electrons, and interpolated to a mesh of 36×36×22, with a correction for longer polar waves.", "The interpolation has the atoms' dipoles but not their quadrupoles, which overstates the piezoelectric coupling to sound, and can steepen the gap's fall by a few hundredths of a meV/K.", "Fröhlich's binding, αħω, is what the field of the polar phonons alone would give a carrier at its band edge, and is only for comparison. Its mass is the square of the mean of √m over directions and over the edge's bands, a polar phonon's energy from the edge.", "The gap at 300 K is the ground state's gap plus the shift, so it has that gap's error.", "The remaining notes are on the crystal's structure and ground state.", "The gap in r²SCAN is typically 20 to 30% too narrow, by our tests."], "caution": "The crystal's structure or ground state is in some doubt; see the notes after the results.", "values": {"slope_at_300_K_meV_per_K": -0.2, "zero_point_shift_meV": -190, "shift_at_300_K_meV": -219, "change_from_0_to_300_K_meV": -29, "band_gap_at_300_K_in_r²SCAN_eV": 2.43, "by_vibrations_at_a_fixed_lattice": {"slope_at_300_K_meV_per_K": -0.2, "zero_point_shift_meV": -196, "shift_at_300_K_meV": -223}, "by_thermal_expansion": {"slope_at_300_K_meV_per_K": -0.01, "zero_point_shift_meV": 6, "shift_at_300_K_meV": 5}, "valence_edge_at_a_fixed_lattice": {"at": "Γ", "slope_at_300_K_meV_per_K": 0.11, "zero_point_shift_meV": 104, "shift_at_300_K_meV": 120}, "conduction_edge_at_a_fixed_lattice": {"at": "K", "slope_at_300_K_meV_per_K": -0.09, "zero_point_shift_meV": -92, "shift_at_300_K_meV": -103}, "frohlich_coupling": {"hole": 0.57, "electron": 0.33}, "frohlich_binding_meV": {"hole": 69, "electron": 40}, "frohlich_mass_m_e": {"hole": 1.1, "electron": 0.36}, "mean_electronic_permittivity": 6.6, "mean_static_permittivity": 10.0, "mean_polar_phonon_meV": 121, "mean_phonon_meV": 75, "rms_displacement_along_one_axis_pm": {"C": {"0 K": 4.7, "300 K": 5.4}, "Si": {"0 K": 3.9, "300 K": 4.9}}, "volume_change_in_a_learned_potential_percent": {"0 K": 0.86, "300 K": 0.94}, "axes_change_at_300_K_in_a_learned_potential_percent": {"a": 0.27, "c": 0.41}}, "measured": ["The measured band gap is 3.33 eV, the lowest indirect exciton gap, at an unstated temperature, taken here to be of the form with space group P6_3mc (quoted by Adachi, Optical Constants of Crystalline and Amorphous Semiconductors, 1999).", "A measured gap includes the effects of vibrations and of spin–orbit coupling, which usually narrow it, and an optical one is lower again by the exciton's binding. Where the gap is indirect, a value that isn't said to be direct or indirect may be the lowest direct gap.", "Measured: band gap 3.2 eV (2H).", "Measured: band gap 3.33 eV (2H, indirect, exciton gap).", "Measured: electronic permittivity 6.51 (2H, in the basal plane).", "Measured: electronic permittivity 6.84 (along c, long-wavelength limit of Cauchy fit to measured indices).", "Measured on SiC (phase not stated): static permittivity 10.2 (300 K).", "Measured on SiC (3C and 6H): static permittivity 9.7.", "Measured on SiC (4H, P63mc): static permittivity 9.66 (300 K)."], "structure": {"cell": {"a": 3.075, "c": 5.048}, "sites": [["Si", "2b", "1/3", "2/3", 0], ["C", "2b", "1/3", "2/3", 0.3758]], "relaxed_in": "r²SCAN", "starting_structure": "a measured one from the Crystallography Open Database"}, "ground_state": {"method": "r²SCAN", "program": "our DFT code", "energy_above_hull_meV_per_atom": 0, "band_gap_eV": 2.65, "magnetic_order": "none"}, "notes_on_the_results": {"notes": ["A second learned potential, PET-MAD, gives its own expansion, likewise of a structure that it relaxed, which moves the gap by +13 meV at 0 K and +14 meV at 300 K, with a slope of +0.010 meV/K.", "Halving that mesh moves the shifts at 0 and 300 K by 1 and 1 meV, and the slope by 0.01 meV/K.", "In VASP's runs for the vibrations, the gap between the wave vectors of the ground state's edges is 2.66 eV before any shift.", "The remaining notes are on the crystal's structure and ground state.", "Another structure of this formula is level with the crystal within the error of its estimate. The estimate rests on a stored DFT result in VASP's r²SCAN, shifted by a fit to the scale of our DFT code's r²SCAN. Only the shift depends on a structure that a learned potential relaxed."]}, "run_times": {"this_property": ["Our DFT code, r²SCAN single point, 8 runs (4 atoms): from 4 s (320 k-points) to 6 s (1,152 k-points) on 4 vCPUs (AMD EPYC), summing to 37 s.", "Our DFT code, r²SCAN DFPT permittivity and Born charges with their ground state (4 atoms, 320 k-points, 320-point k-mesh for the density and further k-points of its own for the field's response): 9 s on 4 vCPUs (AMD EPYC).", "The learned potential PET-OMAD, relaxation, and quasi-harmonic phonons in supercells (4-atom unit cell): 90 s on 4 vCPUs (AMD EPYC).", "Our DFT code, r²SCAN single point with band energies, 7 runs (4 atoms, 320 k-points): from 4 s to 5 s (both of those: bands at 65 k-points) on 4 vCPUs (AMD EPYC), summing to 30 s.", "The learned potential PET-MAD, relaxation, and quasi-harmonic phonons in supercells (4-atom unit cell): 1.9 min on 4 vCPUs (AMD EPYC)."]}}